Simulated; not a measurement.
{"series": "Ru through sheets with O in place of one chalcogen of the upper face", "what_changes": "the sheet", "about": "These values are gathered from the members' own records, and the series may have further members that aren't given here. A pair of members is compared in the methods that have both. The methods disagree on it if two put it in opposite orders, each by more than any stated margin, and it's otherwise too close to tell if one is within that margin. Signs are counted likewise. A percentage is null where the mean size is within the margin. Agreement between methods doesn't show that they're right.", "quantities": [{"quantity": "the barrier for one neutral atom to pass through, from where it lands on the upper face (0 where it falls into the opening; a low one can hide a deep trap, as it leaves out the energy to get away), in eV", "methods_and_checks": ["Plane-wave PAW DFT in our DFT code, on a neutral, free-standing sheet. r²SCAN+rVV10 (in TaS₂ and NbS₂, rev-vdW-DF2) relaxed the minima and paths, which the learned potential PET-MAD-S 1.6 proposed, and the other functionals are single points at its structures. The barriers are unchecked, as we found no measured one for a metal's passage through a known opening. Against related measurements, mostly on supported sheets or bulk crystals, r²SCAN+rVV10 missed two of our marks. Taking a top under the free atom's energy plus 0.3 eV as passable, it gave 4 of 5 reported outcomes (3 of them inferred with DFT's help), but not the only one that was blocked, Au at bilayer silica. For K on graphene it gave a binding 46% (0.46 eV) stronger, and a height just over 7% lower, than those on graphite, against marks of 25% and 7%. It met our marks on 6 bond lengths in graphene's holes (1.2% off on average; 4 are EXAFS fits of N-doped carbon powders) and on adatoms' sites and magnetism (5 of 6 right, but not Co's site). The search can miss a lower path or minimum. A second one, with other random starts and twice the effort, moved 5 of 58 random cases' barriers by over 0.1 eV: one down by 0.4 eV (53%), and four up by 8 to 14%. Another learned potential led DFT to a barrier over 0.1 eV lower in 2 of 27 (by 4 to 5%), and to such a deeper minimum in 1 of 28 (by 7% of its binding). Cells about twice as large moved 10 barriers by 0.05 eV on average (1.5% of their mean, but 45% of the smallest), and their binding energies by up to 7%, though the cases that depend most on the k-mesh weren't among them. In 4 cases VASP, on the same structures, differed by up to 0.02 eV in the barrier (at most 8%) and up to 0.13 eV in the binding energy (29% of that one)."], "members": [{"member": "monolayer 1H-MoSe₂", "note": "A trap lies on the path, out of which the atom has to climb about 1.6 eV in r²SCAN+rVV10, more than the barrier from above. On the way from below the atom meets a trap, out of which it has to climb about 1.5 eV in r²SCAN+rVV10, more than the barrier from that side. In r²SCAN+rVV10 the cell's moment is 2 μB at the upper landing and 0 at the top, so the barrier assumes that the spin changes freely on the way.", "r²SCAN+rVV10": 1.05, "HSE06+rVV10": 1.2, "rev-vdW-DF2": 0.67, "RPBE": 0.94}, {"member": "monolayer 1H-MoS₂", "note": "In r²SCAN+rVV10 the cell's moment is 2 μB at the upper landing and 0 at the top, so the barrier assumes that the spin changes freely on the way.", "r²SCAN+rVV10": 2.82, "HSE06+rVV10": 2.53, "rev-vdW-DF2": 2.56, "RPBE": 3.0}, {"member": "monolayer 1H-MoTe₂", "note": "A trap lies on the path, out of which the atom has to climb about 1.9 eV in r²SCAN+rVV10, more than the barrier from above. On the way from below the atom meets a trap, out of which it has to climb about 0.5 eV in r²SCAN+rVV10, more than the barrier from that side. In r²SCAN+rVV10 the cell's moment is 0 μB at the upper landing and 2 at the top, so the barrier assumes that the spin changes freely on the way.", "r²SCAN+rVV10": 1.53, "HSE06+rVV10": 1.57, "rev-vdW-DF2": 1.68, "RPBE": 1.43}, {"member": "monolayer 1H-TaS₂", "note": "From above the atom can stop at a height of 1.7 Å, but a way that never rises more than 0.1 eV above that leads on to a minimum that is 0.29 eV lower, in rev-vdW-DF2 on the coarser k-mesh. So that minimum is taken as the landing. A trap lies on the path, out of which the atom has to climb about 3.0 eV in rev-vdW-DF2, more than the barrier from above. On the way from below the atom meets a trap, out of which it has to climb about 3.6 eV in rev-vdW-DF2, more than the barrier from that side.", "rev-vdW-DF2": 2.29, "r²SCAN+rVV10": 2.42, "RPBE": 2.28}, {"member": "monolayer 1H-WSe₂", "note": "A trap lies on the path, out of which the atom has to climb about 2.0 eV in r²SCAN+rVV10, more than the barrier from above. In r²SCAN+rVV10 the cell's moment is 2 μB at the upper landing and 0 at the top, so the barrier assumes that the spin changes freely on the way.", "r²SCAN+rVV10": 1.38, "HSE06+rVV10": 1.4, "rev-vdW-DF2": 1.08, "RPBE": 1.5}, {"member": "monolayer 1H-WS₂", "note": "In r²SCAN+rVV10 the cell's moment is 2 μB at the upper landing and 0 at the top, so the barrier assumes that the spin changes freely on the way.", "r²SCAN+rVV10": 3.47, "HSE06+rVV10": 3.4, "rev-vdW-DF2": 3.22, "RPBE": 3.74}], "agreement": {"margin": 0.1, "all methods": {"on_each_member's_sign": {"agree": 6, "disagree": 0}, "on_each_pair's_order": {"agree": 14, "disagree": 0, "too_close_to_tell": 1}}, "rev-vdW-DF2 against r²SCAN+rVV10": {"on_each_member's_sign": {"agree": 6, "disagree": 0}, "on_each_pair's_order": {"agree": 15, "disagree": 0}, "mean_difference": -0.195, "mean_absolute_difference_as_percent_of_the_mean_size": 11.6, "mean_absolute_difference_in_changes_between_members_as_percent_of_their_mean_size": 18.3}, "RPBE against r²SCAN+rVV10": {"on_each_member's_sign": {"agree": 6, "disagree": 0}, "on_each_pair's_order": {"agree": 14, "disagree": 0, "too_close_to_tell": 1}, "mean_difference": 0.0367, "mean_absolute_difference_as_percent_of_the_mean_size": 7.3, "mean_absolute_difference_in_changes_between_members_as_percent_of_their_mean_size": 18.1}, "HSE06+rVV10 against r²SCAN+rVV10": {"on_each_member's_sign": {"agree": 5, "disagree": 0}, "on_each_pair's_order": {"agree": 10, "disagree": 0}, "mean_difference": -0.03, "mean_absolute_difference_as_percent_of_the_mean_size": 5.6, "mean_absolute_difference_in_changes_between_members_as_percent_of_their_mean_size": 15.8}}}, {"quantity": "the atom's binding energy in the deepest minimum that was found at the opening with the sheet's atoms in their places, from the free atom (positive where it binds), in eV", "methods_and_checks": ["Plane-wave PAW DFT in our DFT code, on a neutral, free-standing sheet. r²SCAN+rVV10 (in TaS₂ and NbS₂, rev-vdW-DF2) relaxed the minima and paths, which the learned potential PET-MAD-S 1.6 proposed, and the other functionals are single points at its structures. The barriers are unchecked, as we found no measured one for a metal's passage through a known opening. Against related measurements, mostly on supported sheets or bulk crystals, r²SCAN+rVV10 missed two of our marks. Taking a top under the free atom's energy plus 0.3 eV as passable, it gave 4 of 5 reported outcomes (3 of them inferred with DFT's help), but not the only one that was blocked, Au at bilayer silica. For K on graphene it gave a binding 46% (0.46 eV) stronger, and a height just over 7% lower, than those on graphite, against marks of 25% and 7%. It met our marks on 6 bond lengths in graphene's holes (1.2% off on average; 4 are EXAFS fits of N-doped carbon powders) and on adatoms' sites and magnetism (5 of 6 right, but not Co's site). The search can miss a lower path or minimum. A second one, with other random starts and twice the effort, moved 5 of 58 random cases' barriers by over 0.1 eV: one down by 0.4 eV (53%), and four up by 8 to 14%. Another learned potential led DFT to a barrier over 0.1 eV lower in 2 of 27 (by 4 to 5%), and to such a deeper minimum in 1 of 28 (by 7% of its binding). Cells about twice as large moved 10 barriers by 0.05 eV on average (1.5% of their mean, but 45% of the smallest), and their binding energies by up to 7%, though the cases that depend most on the k-mesh weren't among them. In 4 cases VASP, on the same structures, differed by up to 0.02 eV in the barrier (at most 8%) and up to 0.13 eV in the binding energy (29% of that one)."], "members": [{"member": "monolayer 1H-MoSe₂", "r²SCAN+rVV10": 2.86, "HSE06+rVV10": 2.52, "rev-vdW-DF2": 3.38, "RPBE": 2.1}, {"member": "monolayer 1H-MoS₂", "r²SCAN+rVV10": 2.87, "HSE06+rVV10": 2.49, "rev-vdW-DF2": 3.21, "RPBE": 2.29}, {"member": "monolayer 1H-MoTe₂", "r²SCAN+rVV10": 4.27, "HSE06+rVV10": 4.03, "rev-vdW-DF2": 4.71, "RPBE": 3.5}, {"member": "monolayer 1H-TaS₂", "rev-vdW-DF2": 6.56, "r²SCAN+rVV10": 5.91, "RPBE": 5.37}, {"member": "monolayer 1H-WSe₂", "note": "In r²SCAN+rVV10 a minimum with an atom of the sheet out of its place lies 0.09 eV deeper.", "r²SCAN+rVV10": 2.58, "HSE06+rVV10": 2.18, "rev-vdW-DF2": 3.1, "RPBE": 1.8}, {"member": "monolayer 1H-WS₂", "r²SCAN+rVV10": 2.53, "HSE06+rVV10": 2.22, "rev-vdW-DF2": 2.87, "RPBE": 1.94}], "agreement": {"margin": 0.1, "all methods": {"on_each_member's_sign": {"agree": 6, "disagree": 0}, "on_each_pair's_order": {"agree": 13, "disagree": 2}}, "rev-vdW-DF2 against r²SCAN+rVV10": {"on_each_member's_sign": {"agree": 6, "disagree": 0}, "on_each_pair's_order": {"agree": 13, "disagree": 0, "too_close_to_tell": 2}, "mean_difference": 0.468, "mean_absolute_difference_as_percent_of_the_mean_size": 13.4, "mean_absolute_difference_in_changes_between_members_as_percent_of_their_mean_size": 9.9}, "RPBE against r²SCAN+rVV10": {"on_each_member's_sign": {"agree": 6, "disagree": 0}, "on_each_pair's_order": {"agree": 13, "disagree": 0, "too_close_to_tell": 2}, "mean_difference": -0.67, "mean_absolute_difference_as_percent_of_the_mean_size": 19.1, "mean_absolute_difference_in_changes_between_members_as_percent_of_their_mean_size": 8.8}, "HSE06+rVV10 against r²SCAN+rVV10": {"on_each_member's_sign": {"agree": 5, "disagree": 0}, "on_each_pair's_order": {"agree": 8, "disagree": 0, "too_close_to_tell": 2}, "mean_difference": -0.334, "mean_absolute_difference_as_percent_of_the_mean_size": 11.1, "mean_absolute_difference_in_changes_between_members_as_percent_of_their_mean_size": 10.3}}}]}